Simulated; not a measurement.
{"formula": "MgZr2Nb", "space_group": "C2/m", "property": "Bader charges", "method": {"name": "r²SCAN, with Bader's analysis of the density", "program": "our DFT code", "known_error": "In our tests on over 100 crystals, our DFT code's and VASP's mean charges of an element differed by 0.01 e in the median, and by about 0.3 e at most, in perchlorates, where our DFT code's match a calculation with all the electrons."}, "notes": ["A Bader charge is not an oxidation state: in a salt it's usually smaller, and in an alloy it also counts how the atoms share the space.", "Our own script averages the atoms' charges, and gives any maximum of the density on a bond between two like atoms of a non-metal or metalloid to those atoms.", "Electrons between the atoms, as in an electride, count as an atom's unless the density has a maximum there."], "structure": {"cell": {"a": 4.761, "b": 3.744, "c": 9.792, "beta": 94.85}, "sites": [["Mg", "2a", 0, 0, 0], ["Zr", "4i", 0.4671, 0, 0.7282], ["Nb", "2c", 0, 0, 0.5]], "relaxed_in": "r²SCAN", "starting_structure": "a calculated one from the Alexandria database"}, "values": {"mean_charges_e": {"Mg": 0.93, "Zr": -0.17, "Nb": -0.6}, "mean_basin_volumes_Å3": {"Mg": 12.3, "Zr": 26.1, "Nb": 22.4}}, "ground_state": {"method": "r²SCAN", "program": "our DFT code", "energy_above_hull_meV_per_atom": 77, "magnetic_order": "none"}, "run_times": {"this_property": ["Our DFT code, r²SCAN single point with Bader charges (4 atoms, 2,592 k-points): 11 s on 16 vCPUs (AMD EPYC)."]}}